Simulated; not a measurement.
{"formula": "RbZnInCl6", "space_group": "P-31c", "property": "orbital make-up of the electronic states", "method": {"name": "r²SCAN+rVV10, with Löwdin's projections of the states", "program": "our DFT code", "known_error": "In our tests on 61 crystals, our DFT code and VASP agreed within 0.05 eV on a centre and 1 point on a share nine times in ten, but another choice of orbitals often changes a share by 10 to 60% of itself, and typically moves a centre by 0.1 eV, or by 0.3 for an early metal's d and 0.7 for a metal's p."}, "notes": ["Our DFT code projects the states on free atoms' orbitals, made orthogonal by Löwdin's method, and our own script averages over energy, so counts and shares are approximate.", "A shell's centre is the mean energy of the middle 80% of its filled states, over all its element's atoms, and its marks are the means around their 10% and 90% points. Its count includes its share of the bonds, so a formally empty shell has one too.", "In our tests against measurement (in arXiv:1505.05245 and arXiv:2007.11150), r²SCAN put the d states of Zn and Cd 1.6 to 3.2 eV too high.", "Energies are from the valence-band top, and states are counted down to −17 eV. A shell may have gaps between its marks, so its centre is a mean and needn't be a level. Weight in a distant band can pull a mark far out, and the centre too.", "The shares of the highest filled and the lowest empty state are means over any states that are degenerate with them. Those within 0.3 eV can differ, since a flatter band nearby can outweigh that state.", "The rest of the states lies in shells that aren't named, such as most elements' outer s, or in no orbital, as between the atoms. Most metals' empty p shells aren't projected on, so their neighbours' counts and shares take in part of that weight.", "These states are calculated without spin–orbit coupling, which would split In 5p and Rb 4p.", "The remaining notes are on the crystal's structure and ground state.", "The gap of a halide in r²SCAN+rVV10 is typically 25 to 35% too narrow, by our tests."], "structure": {"cell": {"a": 6.432, "c": 14.538}, "sites": [["Rb", "2b", 0, 0, 0], ["Zn", "2c", "1/3", "2/3", 0.25], ["In", "2d", "2/3", "1/3", 0.25], ["Cl", "12i", 0.0077, 0.3712, 0.1519]], "relaxed_in": "r²SCAN+rVV10", "starting_structure": "a calculated one from the Alexandria database"}, "values": {"filled_shells": {"Rb 4p": {"electrons_per_atom": 6.0, "centre_eV": -8.29, "lower_mark_eV": -8.3, "upper_mark_eV": -8.2}, "Zn 3d": {"electrons_per_atom": 10.0, "centre_eV": -4.61, "lower_mark_eV": -4.8, "upper_mark_eV": -3.5}, "In 5s": {"electrons_per_atom": 0.8, "centre_eV": -5.97, "lower_mark_eV": -14.1, "upper_mark_eV": -3.9}, "In 5p": {"electrons_per_atom": 1.4, "centre_eV": null, "lower_mark_eV": null, "upper_mark_eV": -1.7}, "Cl 3p": {"electrons_per_atom": 5.6, "centre_eV": -1.21, "lower_mark_eV": -3.4, "upper_mark_eV": -0.2}}, "shares_within_0.3_eV_of_the_valence_band_top_percent": {"Cl 3p": 95, "Zn 3d": 4, "the rest": 1}, "shares_within_0.3_eV_of_the_conduction_band_bottom_percent": {"In 5s": 49, "Cl 3p": 31, "the rest": 20}, "shares_of_the_highest_filled_state_percent": {"Cl 3p": 94, "Zn 3d": 5, "the rest": 1}, "shares_of_the_lowest_empty_state_percent": {"In 5s": 41, "Cl 3p": 23, "the rest": 36}}, "ground_state": {"method": "r²SCAN+rVV10", "program": "our DFT code", "energy_above_hull_meV_per_atom": 24, "magnetic_order": "none"}, "notes_on_the_results": {"notes": ["Part of In 5p lies far down, among the s bands, which pull its lower mark down to −13.8 eV, and can pull its centre too, which comes out at −7.14 eV, so neither is given as a value.", "The highest energy at which Rb 4p holds most of the states is −8.23 eV, and the next band begins 3.30 eV above that."]}, "run_times": {"this_property": ["Our DFT code, r²SCAN+rVV10 single point with density of states (18 atoms, 75 k-points, 400-point k-mesh for the density of states): 31 s on 16 vCPUs (Intel Xeon)."]}}